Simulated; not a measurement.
{"formula": "La11Ni4Ge6", "space_group": "C2/m", "property": "phonon-limited electrical resistivity", "method": {"name": "An attempt at harmonic phonons and their coupling to the electrons by linear response in PBEsol, without spin–orbit coupling, and then at the Boltzmann equation, whose result our own script scales to the converged plasma energy", "program": "dft", "known_error": "In our tests on 16 compounds, which were without spin–orbit coupling, it gave 0.45 to 1.6 times the measured resistivities, and typically 0.75 times. Those runs had passed the checks that this one failed."}, "notes": ["It's in PBEsol since the DFT code's linear response in r²SCAN, as we've set it up, could have outlasted the time that we give a run."], "caution": "Some of these results are doubtful; see the notes after them.", "values": {"resistivity_300K_microohm_cm": null}, "structure": {"cell": {"a": 18.579, "b": 4.392, "c": 14.144, "beta": 105.93}, "sites": [["La", "2a", 0, 0, 0], ["La", "4i", 0.0948, 0, 0.284], ["La", "4i", 0.1448, 0, 0.8518], ["La", "4i", 0.2134, 0, 0.5992], ["La", "4i", 0.3367, 0, 0.9091], ["La", "4i", 0.4539, 0, 0.3774], ["Ni", "4i", 0.0595, 0, 0.475], ["Ni", "4i", 0.2468, 0, 0.05], ["Ge", "4i", 0.261, 0, 0.2339], ["Ge", "4i", 0.3714, 0, 0.5494], ["Ge", "4i", 0.486, 0, 0.1514]], "relaxed_in": "r²SCAN", "starting_structure": "a measured one from the Crystallography Open Database"}, "ground_state": {"method": "r²SCAN", "program": "dft", "energy_above_hull_meV_per_atom": 0, "magnetic_order": "none"}, "notes_on_the_results": {"notes": ["No value is given. It is a semimetal or a poor metal, with a plasma energy of 1.3 eV in PBEsol, whose few carriers depend too much on the functional and the mesh.", "The run's numbers follow all the same. They may be far off.", "The DFT code relaxed the crystal again in PBEsol, where its volume is 4.6% smaller. Linear response gave its harmonic phonons and their coupling to the electrons, on a mesh that stands for a supercell 11 Å wide. The electrons' smearing of 0.4 eV, with which the phonons were calculated, can hide a weak charge-density wave. For the sums over the Fermi surface, the phonons and their coupling were interpolated onto a much denser mesh.", "By the Boltzmann equation, phonons give a perfect crystal 386 μΩ cm at 300 K, as the inverse of its mean conductivity. Its principal values are 230 along b, 433 at 8° to a and 889 at 24° to c.", "Carriers, in PBEsol: a plasma energy of 1.34 eV, 0.67 states per eV per atom at the Fermi level, and a root mean square speed of 0.16 × 10⁶ m/s. The plasma energy is a root mean square over directions. Its principal values are 0.883 at 25° to c, 1.28 at 9° to a and 1.73 along b.", "Scattering: λ = 0.59, and λ_tr = 0.59 with each collision counted by how much it turns the current. Half of λ_tr comes from phonons under 8.5 meV. The lifetime, by Drude's formula, is 7.04 fs.", "In μΩ cm, the resistivity is 1207 λ_tr over the square of the plasma energy in eV, times 0.99 for how fully 300 K excites the phonons, and times 1.00 for the rest: the current favours the states that scatter least, and the bands change within kT of the Fermi level. With only the temperature and the phonons' excitation changed, as in Ziman's formula, it rises by 0.343% per K at 300 K, and falls to 83.1 μΩ cm at 77 K, where that formula errs high. Half of the resistivity at 77 K comes from phonons under 7.6 meV.", "The mean free path, weighted by the current, is 1.50 nm. That is so short that a real crystal's resistivity would begin to saturate, below this value. A square wire 8 nm wide along b, the best of three directions at right angles, would have 255 μΩ cm, if its walls scatter every electron diffusely. Wires in other directions may differ: in our two tests on cubic metals, they gave up to 7% more in NiAl, and about twice as much in ReO₃.", "By Drude's formula, the resistivity is scaled from the plasma energy on the Fermi surface's mesh to the converged one. The mean free path isn't scaled, and its change with the mesh isn't given. With an eighth of the points on the mesh for the Fermi surface, the resistivity comes out 1% lower, and changes by up to 2% along single directions, and the wire's differs by 1%. The density of states on the mesh for the Fermi surface is 3% above the converged one, so λ is probably about as much too high. The figure that is given for the states at the Fermi level is the converged one, and not the mesh's. The phonons' own mesh wasn't refined. The phonons were calculated directly at none of the wavevectors that would double the primitive cell, so an instability there could be missed."]}, "run_times": {"this_property": ["PBEsol single point (21 atoms, 24 k-points): 23 s on 4 vCPUs (Intel Xeon).", "PBEsol single point (21 atoms, 192 k-points): 22 s on 16 vCPUs (AMD EPYC).", "PBEsol relaxation (21 atoms, 80 k-points, 5 steps): 25 s on 16 vCPUs (AMD EPYC).", "PBEsol DFPT electron–phonon coupling with its ground state, Boltzmann resistivity and Eliashberg equations (21 atoms, 81 k-points, 3-point q-mesh, 1,536-point fine k- and q-mesh): 2.9 h on 60 vCPUs (Intel Xeon).", "Together these used 172 vCPU-hours."]}}